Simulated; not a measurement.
{"formula": "Ba2Ir3PtSb4", "space_group": "P-4m2", "property": "Bader charges", "method": {"name": "r²SCAN, with Bader's analysis of the density", "program": "our DFT code", "known_error": "In our tests on over 100 crystals, our DFT code's and VASP's mean charges of an element differed by 0.01 e in the median, and by about 0.3 e at most, in perchlorates, where our DFT code's match a calculation with all the electrons."}, "notes": ["Sites are numbered by element in the order of the structure's list, and are given only where an element's atoms differ by 0.05 e or more.", "A Bader charge is not an oxidation state: in a salt it's usually smaller, and in an alloy it also counts how the atoms share the space.", "Our own script averages the atoms' charges, and gives any maximum of the density on a bond between two like atoms of a non-metal or metalloid to those atoms.", "Electrons between the atoms, as in an electride, count as an atom's unless the density has a maximum there.", "The values leave out spin–orbit coupling."], "values": {"mean_charges_e": {"Ba": 1.29, "Ir": -1.04, "Pt": -0.83, "Sb": 0.34}, "charges_of_unlike_sites_e": {"Ir1": -0.84, "Ir2": -1.13}, "mean_basin_volumes_Å3": {"Ba": 24.3, "Ir": 24.8, "Pt": 24.0, "Sb": 21.9}}, "structure": {"cell": {"a": 4.746, "c": 10.415}, "sites": [["Ba", "2g", 0, 0.5, 0.2502], ["Ir", "1a", 0, 0, 0], ["Ir", "2g", 0, 0.5, 0.6168], ["Pt", "1b", 0.5, 0.5, 0], ["Sb", "1c", 0.5, 0.5, 0.5], ["Sb", "1d", 0, 0, 0.5], ["Sb", "2g", 0, 0.5, 0.8741]], "relaxed_in": "r²SCAN", "starting_structure": "a calculated one from the Alexandria database"}, "ground_state": {"method": "r²SCAN", "program": "our DFT code", "energy_above_hull_meV_per_atom": 58, "magnetic_order": "none"}, "run_times": {"this_property": ["Our DFT code, r²SCAN single point with Bader charges (10 atoms, 384 k-points): 70 s on 4 vCPUs (Intel Xeon)."]}}